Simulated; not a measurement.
{"formula": "Sr3Ni2Cu2P4", "space_group": "P-3m1", "property": "band gap", "method": {"name": "HSE06, without phonons or spin–orbit coupling", "program": "dft", "known_error": "In our tests HSE06 closed several narrow gaps, of up to 0.3 eV, and an optical one of 0.75 eV. A zero can also be false where the real crystal has a lower symmetry."}, "values": {"band_gap_eV": 0.0}, "structure": {"cell": {"a": 3.963, "c": 15.524}, "sites": [["Sr", "1a", 0, 0, 0], ["Sr", "2c", 0, 0, 0.285], ["Ni", "2d", "1/3", "2/3", 0.4479], ["Cu", "2d", "1/3", "2/3", 0.8572], ["P", "2d", "1/3", "2/3", 0.1404], ["P", "2d", "1/3", "2/3", 0.5866]], "relaxed_in": "r²SCAN", "starting_structure": "a calculated one from the Alexandria database"}, "ground_state": {"method": "r²SCAN", "program": "dft", "energy_above_hull_meV_per_atom": 59, "band_gap_eV": 0.0, "magnetic_order": "none"}, "run_times": {"this_property": ["HSE06 single point with band energies (11 atoms, 98 k-points, bands at 6 k-points): 40 s on 16 vCPUs (AMD EPYC)."]}}